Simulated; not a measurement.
{"formula": "HgZnSe2", "space_group": "Cm", "property": "phonon spectrum", "method": {"name": "harmonic phonons by finite displacements in r²SCAN+rVV10", "program": "The DFT code for the forces and phonopy 4.13 for the interpolation, with our own scripts for the force constants and sums", "known_error": "In our tests of r²SCAN on insulators without moments, the highest optical frequency at Γ, without any longitudinal shift, was typically 1.3% from the measured one (91 crystals) and the entropy at 298 K 1.2% (62), with nine in ten within about 6 and 4%, but one soft polar mode was 30% too low."}, "notes": ["The force constants are from frozen waves at 6 distinct wavevectors, on a superlattice that is at least 8 Å across.", "The LO–TO splitting is from Born charges and ε∞ found by perturbation theory with r²SCAN.", "The optical frequencies at Γ are without the shift of the longitudinal modes.", "The sums over the modes are given whether or not the crystal survives to each temperature, and leave out anharmonicity and thermal expansion.", "An instability between the calculated wavevectors could be missed, as could a weak one to a uniform strain.", "The Debye temperature is that of a Debye spectrum with the same mean frequency, and can lie far from the usual one, which rests on the sound waves.", "The dispersion's lines are in the reciprocal axes of the conventional cell, and run from Γ up to the wave that doubles the primitive cell. A point with * is interpolated, which is least sure for the lowest branches, and can make a real mode imaginary. At ζ = 0 the longitudinal modes have their shift for that direction. On a superlattice under 10 Å across, a low mode with * can be off by half or more, as one was in our test of HfVGe. Here the interpolation may well make the lowest modes too soft.", "Wavevectors q are in the reciprocal axes of the conventional cell.", "The values leave out spin–orbit coupling."], "caution": "Some of these results are doubtful; see the notes after them.", "structure": {"cell": {"a": 13.765, "b": 4.132, "c": 7.256, "beta": 99.46}, "sites": [["Hg", "2a", 0, 0, 0], ["Hg", "2a", 0.2434, 0, 0.7274], ["Zn", "2a", 0.4919, 0, 0.4795], ["Zn", "2a", 0.7481, 0, 0.2386], ["Se", "2a", 0.1958, 0, 0.0671], ["Se", "2a", 0.4384, 0, 0.7828], ["Se", "2a", 0.6714, 0, 0.5196], ["Se", "2a", 0.9282, 0, 0.3168]], "relaxed_in": "r²SCAN+rVV10", "starting_structure": "a calculated one from the Alexandria database"}, "values": {"has_imaginary_modes": false, "highest_frequency_cm-1": 233, "optical_frequencies_at_gamma_cm-1": [17, 28, 33, 45, 52, 54, 106, 125, 143, 145, 154, 156, 168, 171, 188, 198, 200, 204, 207, 213, 219], "highest_longitudinal_frequency_at_gamma_cm-1": 233, "frequencies_at_zone_boundary_cm-1": {"q = (1, 0, 0)": [16, 19, 22, 25, 33, 38, 41, 47, 90, 93, 124, 138, 144, 154, 165, 168, 178, 185, 198, 200, 205, 210, 221, 226], "q = (0, 0, 1/2)": [19, 22, 27, 32, 44, 50, 56, 61, 67, 91, 120, 138, 146, 155, 160, 172, 179, 184, 199, 204, 209, 214, 218, 226], "q = (1, 0, 1/2)": [20, 21, 28, 34, 43, 48, 53, 56, 93, 102, 116, 127, 145, 155, 162, 167, 181, 185, 199, 204, 210, 214, 219, 222], "q = (1/2, 1/2, 1/2)": [20, 21, 25, 31, 39, 44, 67, 70, 110, 127, 139, 152, 160, 169, 176, 179, 181, 186, 196, 198, 201, 205, 213, 218], "q = (1/2, 1/2, 0)": [24, 26, 35, 41, 45, 54, 70, 72, 107, 126, 134, 146, 159, 168, 173, 179, 186, 188, 193, 199, 205, 209, 213, 217]}, "dispersion_cm-1": {"(ζ, 0, 0)": {"ζ = 0": [0, 0, 0, 17, 28, 33, 45, 54, 56, 106, 126, 143, 145, 154, 164, 170, 180, 188, 199, 200, 204, 207, 214, 233], "ζ = 1/4*": [9, 9, 17, 23, 28, 33, 44, 53, 55, 107, 126, 142, 145, 154, 164, 170, 179, 188, 199, 200, 205, 208, 215, 232], "ζ = 1/2*": [14, 16, 17, 25, 35, 38, 41, 52, 59, 107, 126, 139, 144, 154, 164, 170, 179, 186, 199, 200, 205, 208, 217, 230], "ζ = 3/4*": [16, 19, 21, 25, 34, 38, 40, 49, 75, 103, 125, 138, 144, 154, 165, 169, 178, 185, 199, 200, 205, 209, 219, 227], "ζ = 1": [16, 19, 22, 25, 33, 38, 41, 47, 90, 93, 124, 138, 144, 154, 165, 168, 178, 185, 198, 200, 205, 210, 221, 226]}, "(0, ζ, 0)": {"ζ = 0": [0, 0, 0, 17, 28, 37, 45, 52, 54, 106, 125, 143, 154, 156, 163, 168, 171, 188, 198, 202, 207, 213, 219, 220], "ζ = 1/4*": [20, 24, 28, 36, 42, 47, 54, 82, 82, 111, 127, 142, 157, 167, 167, 176, 177, 183, 192, 200, 210, 212, 216, 219], "ζ = 1/2*": [22, 25, 34, 39, 47, 56, 69, 72, 107, 127, 135, 146, 160, 168, 173, 179, 186, 188, 193, 200, 205, 209, 212, 217], "ζ = 3/4*": [12, 23, 28, 36, 38, 47, 71, 74, 100, 104, 125, 136, 160, 163, 167, 173, 178, 183, 193, 202, 209, 211, 215, 220], "ζ = 1": [16, 19, 22, 25, 33, 38, 41, 47, 90, 93, 124, 138, 144, 154, 165, 168, 178, 185, 198, 200, 205, 210, 221, 226]}, "(0, 0, ζ)": {"ζ = 0": [0, 0, 0, 17, 28, 33, 46, 52, 54, 111, 125, 144, 145, 154, 157, 169, 176, 190, 200, 204, 207, 211, 217, 225], "ζ = 1/8*": [8, 10, 18, 21, 31, 34, 46, 53, 54, 108, 124, 143, 145, 154, 158, 170, 177, 189, 200, 204, 208, 211, 216, 225], "ζ = 1/4*": [16, 16, 19, 34, 38, 40, 48, 55, 56, 103, 122, 141, 146, 154, 159, 171, 177, 187, 199, 204, 209, 213, 216, 225], "ζ = 3/8*": [19, 22, 23, 34, 42, 48, 56, 59, 61, 95, 121, 139, 146, 154, 160, 172, 178, 185, 199, 204, 209, 214, 217, 226], "ζ = 1/2": [19, 22, 27, 32, 44, 50, 56, 61, 67, 91, 120, 138, 146, 155, 160, 172, 179, 184, 199, 204, 209, 214, 218, 226]}}, "density_of_states": {"bin_width_cm-1": 20, "percent_of_modes": [4, 15, 9, 6, 2, 4, 7, 7, 14, 10, 18, 2]}, "mean_frequency_cm-1": 128, "mean_frequency_by_element_cm-1": {"Hg": 60, "Zn": 143, "Se": 154}, "debye_temperature_of_the_mean_frequency_K": 245, "widest_gap_cm-1": 0, "zero_point_energy_meV_per_atom": 23.7, "vibrational_free_energy_meV_per_atom": {"50 K": 21, "100 K": 14, "200 K": -15, "298 K": -55, "600 K": -222, "1000 K": -503}, "vibrational_entropy_J_per_K_mol_atoms": {"50 K": 9.8, "100 K": 19.9, "200 K": 34.4, "298 K": 43.8, "600 K": 60.9, "1000 K": 73.5}, "isochoric_heat_capacity_J_per_K_mol_atoms": {"50 K": 10.8, "100 K": 18.3, "200 K": 22.9, "298 K": 24.0, "600 K": 24.7, "1000 K": 24.9}, "isochoric_specific_heat_at_298_K_J_per_g_K": 0.226, "mean_on_site_force_constant_N_per_m": {"Hg": 72, "Zn": 95, "Se": 126}, "rms_displacement_along_one_axis_at_298_K_Å": null, "rms_displacement_along_one_axis_at_0_K_Å": null, "rms_displacement_by_axis_at_298_K_Å": null}, "ground_state": {"method": "r²SCAN+rVV10", "program": "dft", "energy_above_hull_meV_per_atom": 23, "magnetic_order": "none"}, "notes_on_the_results": {"notes": ["No mode is imaginary at the wavevectors that were calculated. Between them the interpolation dips to 12i cm⁻¹ in a few modes, which is probably its own error. Calculated directly at q = (1/6, 1/6, 1/6), where it gave 11i, the lowest mode is 19 cm⁻¹.", "The zone's boundary is listed only where a wave doubles the cell. The softest mode there has 83% of its kinetic energy on Hg and 17% on Se, and moves the atoms mostly along b. Hg moves furthest.", "The spectrum has no gap wider than 6 cm⁻¹.", "The displacements are unsettled and may be far off, and the sums at 50 to 200 K are less sure than the rest, since they rest on the longest waves, which the interpolation makes too soft.", "The remaining notes are on the crystal's structure and ground state.", "Another structure of this formula, one from Alexandria in space group I-42d, lies 6 meV per atom below the crystal.", "In r²SCAN+rVV10, a gap as narrow as this crystal's is often half the real one, or less."]}, "run_times": {"this_property": ["r²SCAN+rVV10 single point, 156 runs: from 17 s (8 atoms, 288 k-points) to 4.0 min (48 atoms, 50 k-points) on 16 vCPUs, summing to 2.1 h.", "r²SCAN DFPT permittivity and Born charges with their ground state (8 atoms, 200 k-points, further k-points of its own for the field's response): 1.8 min on 16 vCPUs (AMD EPYC).", "phonopy, phonon spectrum and thermal properties from given force constants (8 atoms): 4 s on 4 vCPUs (AMD EPYC).", "phonopy, phonon density of states from given force constants (8 atoms): 2 s on 4 vCPUs (AMD EPYC).", "phonopy, phonon dispersion from given force constants (8 atoms): 2 s on 4 vCPUs (AMD EPYC).", "Together these used 34 vCPU-hours."]}}